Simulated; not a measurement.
{"formula": "FrVCl3", "space_group": "P6_3/mmc", "property": "orbital make-up of the electronic states", "method": {"name": "r²SCAN+U+rVV10 (U = 1 eV on V), with Löwdin's projections of the states", "program": "our DFT code", "known_error": "In our tests on eleven compounds of Cr to Ni, VASP's U, which acts on other orbitals than our DFT code's, gave the d states 1 to 9 points more of the valence edge, in one made the lowest empty state another band's, and moved the d states' centre up by up to 0.4 eV and the anion's p down by up to 0.6 in the five where those were compared, while another choice of orbitals often changes a share by 10 to 60% of itself."}, "notes": ["Our DFT code projects the states on free atoms' orbitals, made orthogonal by Löwdin's method, and our own script averages over energy, so counts and shares are approximate.", "A shell's centre is the mean energy of the middle 80% of its filled states, over all its element's atoms, and its marks are the means around their 10% and 90% points. Its count includes its share of the bonds, so a formally empty shell has one too.", "Energies are from the valence-band top, and states are counted down to −17 eV. A shell may have gaps between its marks, so its centre is a mean and needn't be a level. Weight in a distant band can pull a mark far out, and the centre too.", "The U lowers the filled states of the shell that it acts on and raises the empty ones, so these figures depend on its size.", "The shares of the highest filled and the lowest empty state are means over any states that are degenerate with them. Those within 0.3 eV can differ, since a flatter band nearby can outweigh that state.", "The rest of the states lies in shells that aren't named, such as most elements' outer s, or in no orbital, as between the atoms. Most metals' empty p shells aren't projected on, so their neighbours' counts and shares take in part of that weight.", "The values leave out spin–orbit coupling.", "The remaining notes are on the crystal's structure and ground state.", "Nearly all the compounds of Fr from which the hull is built are copies of like elements' compounds, so a missing competing phase is likelier than usual.", "In our tests on five chlorides and bromides, the gap in r²SCAN with a U was up to 1.5 eV too narrow.", "r²SCAN+U+rVV10 can choose the wrong magnetic order, or give one to a crystal that really has none."], "values": {"filled_shells": {"V 3d": {"electrons_per_atom": 3.7, "centre_eV": -0.97, "lower_mark_eV": -4.3, "upper_mark_eV": 0.0}, "Cl 3p": {"electrons_per_atom": 5.6, "centre_eV": -3.51, "lower_mark_eV": -4.8, "upper_mark_eV": -2.5}}, "shares_within_0.3_eV_of_the_valence_band_top_percent": {"V 3d": 86, "Cl 3p": 13, "the rest": 1}, "shares_within_0.3_eV_of_the_conduction_band_bottom_percent": {"V 3d": 80, "Cl 3p": 12, "the rest": 8}, "shares_of_the_highest_filled_state_percent": {"V 3d": 86, "Cl 3p": 14, "the rest": 1}, "shares_of_the_lowest_empty_state_percent": {"V 3d": 78, "Cl 3p": 10, "the rest": 11}}, "structure": {"cell": {"a": 7.288, "c": 6.029}, "sites": [["Fr", "2c", "1/3", "2/3", 0.25], ["V", "2a", 0, 0, 0], ["Cl", "6h", 0.8428, 0.6856, 0.25]], "relaxed_in": "r²SCAN+U+rVV10 (U = 1 eV on V)", "starting_structure": "a guess, made by putting other elements into another crystal's structure, with its cell estimated from like compounds, by learned potentials and a fit to DFT's volumes"}, "ground_state": {"method": "r²SCAN+U+rVV10", "program": "our DFT code", "energy_above_hull_meV_per_atom": 0, "magnetic_order": "antiferromagnetic"}, "run_times": {"this_property": ["Our DFT code, r²SCAN+U+rVV10 single point with density of states (20 atoms, 48 k-points, 360-point k-mesh for the density of states, spin-polarised): 2.0 min on 16 vCPUs (Intel Xeon)."]}}